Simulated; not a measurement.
{"fragment": "H2O", "formula": "H2O", "covered_by": "Cl*, 7 in the cell, or 6.9 a nm²", "face": "Ru(0001)", "about": "Part of a network of reactions for the thermal atomic layer deposition of Ru on itself. The slab was cut from the crystal at rev-vdW-DF2's lattice (a = 2.711, c = 4.276 Å), and is 6.4 Å thick, with its lowest 50% of atoms held. In rev-vdW-DF2's tests of this slab with Cl, CO and an adatom, a finer k-mesh than the energies' moved an energy of adsorption by up to 0.01 eV (0.5%), a wider cell (where the site was the same) by 0.01 eV (0.6%), and more held layers by 0.07 eV (3.3%), where the percentages are of those energies' mean size.", "method": "Plane-wave PAW DFT in our DFT code. rev-vdW-DF2 made the structures and vibrations, from starts that learned potentials proposed, and r²SCAN+rVV10, optB88-vdW and RPBE are single points on those structures. optB88-vdW is close kin to rev-vdW-DF2, so their agreement shows little. RPBE has no dispersion, so it binds large fragments too weakly, to the slab and to each other. A star marks what is adsorbed. Energies are electronic, with no zero-point energy unless they say so. PET-MAD ran with D3 dispersion. The slab is Ru64, with its lowest 32 atoms held, in a cell of 1.02 nm² by 22.5 Å, with a dipole correction. Its k-mesh is 2×2 shifted for structures and 3×3 shifted for energies, which are extrapolated from a Gaussian smearing of 0.2 eV. Each energy had a search for lower electronic states. rev-vdW-DF2's also tested for a magnet, and the other methods have spin only where it found one. In a bond or a structure the slab's atoms are marked (s) and the layer's (l), and z is from the slab's highest atom under the layer alone. Atoms count as bonded within 1.22 times the sum of their covalent radii plus 0.1 Å, and hollows of different stacking aren't told apart. Wavenumbers are with the slab held still, so by the reduced mass the stretch of a bond to one of its atoms is too low, by up to about half where that atom is much the lighter. The layer is held still too, so the stretch of a heavy atom's bond to one of its light atoms can be several times too low. The layer's copies are spectators, and whatever the equation names is added to them. Every structure has that same count, which stay whole on the slab but are arranged anew, and its energy is taken against the layer alone, as its own search arranged it, which needn't be the lowest way. What is added can squeeze the spectators into the rest of a small cell, which can cost more than on a wide face at this coverage. Only a metal atom that is added, bare or in a complex, may bond to spectators, and not if one of its ligands is their like. Any other bond to one counts as another species, and so as another step. Whether such a layer would form, or last at a process's temperature, isn't tested here.", "the_layer_alone_in_rev-vdW-DF2": {"copies_by_their_bonds": {"Cl to 2 Ru": 6, "Cl to 3 Ru": 1}}, "known_errors": ["Against 9 binding energies of H, O and small molecules on Ru, Rh and Ir, derived from measurements, the mean absolute error was 0.33 eV (29% of the mean size) in rev-vdW-DF2, 0.49 (43%) in r²SCAN+rVV10, 0.33 (29%) in optB88-vdW and 0.29 (25%) in RPBE. In rev-vdW-DF2, all of them were too strong. RPBE's error is mostly that of NH₃ and two alkanes, which it binds too weakly or not at all. In rev-vdW-DF2, 7 differences between them of over 0.2 eV (0.61 on average) were 25% off, and 100% had the right sign. So rev-vdW-DF2 missed our pass mark (0.2 eV and 25%, with differences under 50% off and 85% right in sign). Trends between faces are barely tested. No measured case had a halogen, a precursor or a large ligand, or was on Mo or a compound.", "That check is of clean faces. Among spectators only two values were checked, water's binding among O on Ru and CO's barrier to burning among O on Rh (with 0.44 of a layer, against the measured 0.5), and the mean absolute error was 0.18 eV (20% of the mean size) in rev-vdW-DF2, 0.33 (37%) in r²SCAN+rVV10, 0.18 (21%) in optB88-vdW and 0.27 (30%) in RPBE. These are too few for a pass.", "A lower arrangement may exist. A fragment that is no step's reactant has seldom had such a start.", "Of 161 random states and tops on covered faces, a search twice as long from another seed found one lower by over 0.1 eV for 29 (18%), by 1.12 eV at most, and only a higher one for 25. It found one for 1 of the 2 that had none.", "In 14 random cases with no spin in the narrower cells, VASP's r²SCAN+rVV10 gave the saddles' heights over their two ends within 0.008 eV of this program's on average (1.0% of their mean size), and 0.04 eV at worst."], "search": "The learned potential PET-MAD relaxed 72 starts, and then 32 changes to the lowest. Another learned potential relaxed the lowest again. DFT relaxed 5 of the proposed structures.", "reaction": "H2O(g) → H2O*", "its_energy_eV": {"covered": {"rev-vdW-DF2": -0.73, "r²SCAN+rVV10": -0.87, "optB88-vdW": -0.77, "RPBE": -0.17, "range": "0.70 eV, 110% of their mean size (0.14 eV without RPBE)", "signs": "agree"}, "clean": {"rev-vdW-DF2": -0.61, "r²SCAN+rVV10": -0.74, "optB88-vdW": -0.61, "RPBE": -0.17}}, "rise_from_the_clean_face_eV": {"rev-vdW-DF2": -0.12, "r²SCAN+rVV10": -0.13, "optB88-vdW": -0.16, "RPBE": 0.0, "range": "0.16 eV, 156% of their mean size (0.04 eV without RPBE)", "signs": "too near zero to tell"}, "in_rev-vdW-DF2": {"bonded": "O to 1 Ru", "bonded_on_the_clean_face": "O to 1 Ru", "bonds_to_the_slab_Å": {"O1–Ru(s)": [2.15]}, "own_bonds_Å": {"O1–H2": 1.0, "O1–H3": 1.0}, "bader_charge_e": 0.05, "bader_charges_e": {"O1": -1.12, "H2": 0.59, "H3": 0.59}, "work_function_eV": {"the_layer_alone": 5.51, "with_it": 5.48}, "wavenumbers_cm-1": "193 265 349 489 761 852 1517 3131 3164", "to_the_nearest_spectators_Å": ["H3–Cl(l) 2.00", "H2–Cl(l) 2.03", "O1–Cl(l) 3.07"], "structure_Å": "O1 0.00 0.00 2.16; H2 0.42 -0.85 2.49; H3 -0.95 0.03 2.48; Ru(s) -0.03 -0.09 0.01; Cl(l) -2.93 0.23 2.35; Cl(l) 1.40 -2.62 2.37; Cl(l) 2.64 1.55 1.92"}, "run_times": ["a search for a fragment's layers with the learned potential PET-MAD (77 atoms): 969 s on 16 vCPUs (AMD EPYC).", "anneals by molecular dynamics, and relaxations with a learned potential, and not DFT (71 atoms): 131 s on one shared H100.", "relaxations with a learned potential, and not DFT, 2 runs (71 to 74 atoms): 1 s each on one shared H100.", "rev-vdW-DF2 relaxation of a slab in our DFT code, 9 runs (71 to 74 atoms): 55 to 194 s each on 16 vCPUs (AMD EPYC, Intel Xeon).", "rev-vdW-DF2 single point on a slab in our DFT code, with a search for lower electronic states, 3 runs (71 to 74 atoms): 17 to 353 s each on 16 vCPUs (AMD EPYC).", "a search for a fragment's poses with the learned potential PET-MAD (67 atoms): 61 s on 16 vCPUs (AMD EPYC).", "a search for a fragment's poses among spectators with the learned potential PET-MAD (74 atoms): 298 s on 16 vCPUs (AMD EPYC).", "r²SCAN+rVV10 single point on a slab in our DFT code, with a search for lower electronic states, 2 runs (71 to 74 atoms): 113 to 317 s each on 16 vCPUs (AMD EPYC, Intel Xeon).", "optB88-vdW single point on a slab in our DFT code, with a search for lower electronic states, 2 runs (71 to 74 atoms): 39 to 56 s each on 16 vCPUs (AMD EPYC).", "RPBE single point on a slab in our DFT code, with a search for lower electronic states, 2 runs (71 to 74 atoms): 28 to 195 s each on 16 vCPUs (AMD EPYC, Intel Xeon).", "rev-vdW-DF2 force constants of an adsorbate by finite differences in our DFT code (74 atoms): 283 s on 16 vCPUs (Intel Xeon)."]}